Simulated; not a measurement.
{"formula": "MgZn3Se4", "space_group": "I-42m", "property": "orbital make-up of the electronic states", "method": {"name": "r²SCAN, with Löwdin's projections of the states", "program": "our DFT code", "known_error": "In our tests on 61 crystals, our DFT code and VASP agreed within 0.05 eV on a centre and 1 point on a share nine times in ten, but another choice of orbitals often changes a share by 10 to 60% of itself, and typically moves a centre by 0.1 eV, or by 0.3 for an early metal's d and 0.7 for a metal's p."}, "notes": ["Our DFT code projects the states on free atoms' orbitals, made orthogonal by Löwdin's method, and our own script averages over energy, so counts and shares are approximate.", "A shell's centre is the mean energy of the middle 80% of its filled states, over all its element's atoms, and its marks are the means around their 10% and 90% points. Its count includes its share of the bonds, so a formally empty shell has one too.", "In our tests against measurement (in arXiv:1505.05245 and arXiv:2007.11150), r²SCAN put the d states of Zn and Cd 1.6 to 3.2 eV too high.", "Energies are from the valence-band top, and states are counted down to −17 eV. A shell may have gaps between its marks, so its centre is a mean and needn't be a level. Weight in a distant band can pull a mark far out, and the centre too.", "The shares of the highest filled and the lowest empty state are means over any states that are degenerate with them. Those within 0.3 eV can differ, since a flatter band nearby can outweigh that state.", "These states are calculated without spin–orbit coupling, which would split Se 4p.", "The remaining notes are on the crystal's structure and ground state.", "The gap in r²SCAN is typically 20 to 30% too narrow, by our tests."], "caution": "Some of these results are doubtful; see the notes after them.", "structure": {"cell": {"a": 5.739, "c": 11.464}, "sites": [["Mg", "2a", 0, 0, 0], ["Zn", "2b", 0, 0, 0.5], ["Zn", "4d", 0, 0.5, 0.25], ["Se", "8i", 0.2422, 0.2422, 0.3718]], "relaxed_in": "r²SCAN", "starting_structure": "a calculated one from the Alexandria database"}, "values": {"filled_shells": {"Zn 3d": {"electrons_per_atom": 10.0, "centre_eV": -6.18, "lower_mark_eV": -6.4, "upper_mark_eV": -5.8}, "Se 4p": {"electrons_per_atom": 5.2, "centre_eV": -2.15, "lower_mark_eV": -4.8, "upper_mark_eV": -0.7}}, "shares_within_0.3_eV_of_the_valence_band_top_percent": {"Se 4p": 92, "Zn 3d": 6, "the rest": 3}, "shares_within_0.3_eV_of_the_conduction_band_bottom_percent": {"Se 4p": 8, "the rest": 92}, "shares_of_the_highest_filled_state_percent": {"Se 4p": 92, "Zn 3d": 6, "the rest": 2}, "shares_of_the_lowest_empty_state_percent": {"Se 4p": 2, "the rest": 98}}, "ground_state": {"method": "r²SCAN", "program": "our DFT code", "energy_above_hull_meV_per_atom": 11, "magnetic_order": "none"}, "notes_on_the_results": {"notes": ["The rest of the states lies in shells that aren't named, such as most elements' outer s, or in no orbital, as between the atoms. At the conduction-band bottom it is so large that the named shells are a poor description. Most metals' empty p shells aren't projected on, so their neighbours' counts and shares take in part of that weight."]}, "run_times": {"this_property": ["Our DFT code, r²SCAN single point with density of states (8 atoms, 5×5×5 k-mesh, 11×11×11 k-mesh for the density of states): 16 s on 16 vCPUs (AMD EPYC)."]}}